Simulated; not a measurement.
{"formula": "CaFeSi2O6", "space_group": "C2/c", "property": "the elastic constants, and the bulk, shear and Young's moduli", "method": {"name": "small strains, starting from the crystal as relaxed in r²SCAN+rVV10", "program": "our DFT code", "run_in": "r²SCAN+rVV10", "as_run": ["Our DFT code strained the relaxed crystal, in r²SCAN+rVV10."], "by_quantity": ["bulk modulus: r²SCAN+rVV10, Hill's mean"], "in_general": "The cell is strained slightly along each independent direction, its atoms are relaxed, and the elastic constants are read from the stresses, in the ground state's own method and magnetic order. The moduli are Hill's means for a dense polycrystal at 0 K. They say how a perfect crystal gives at first, and nothing of when it yields or breaks. Our DFT code, VASP or ABINIT gives the forces and stresses, and our own scripts fit the constants to them. Outside our DFT code they also relax the atoms, and they correct VASP's stress for its cutoff."}, "notes": ["Our DFT code strained the relaxed crystal, in r²SCAN+rVV10."], "values": {"bulk_modulus_in_GPa": 125, "shear_modulus_in_GPa": 59, "Young's_modulus_in_GPa": 153}, "structure": {"cell": {"a": 9.821, "b": 8.942, "c": 5.212, "beta": 104.14}, "sites": [["Ca", "4e", 0, 0.1985, 0.25], ["Fe", "4e", 0, 0.5886, 0.25], ["Si", "8f", 0.2115, 0.0939, 0.7681], ["O", "8f", 0.1202, 0.4079, 0.154], ["O", "8f", 0.1359, 0.2487, 0.6751], ["O", "8f", 0.1488, 0.022, 0.0114]], "relaxed_in": "r²SCAN+rVV10", "starting_structure": "a measured one from the Crystallography Open Database"}, "notes_on_the_results": {"notes": ["Elastic constants in GPa (atoms relaxed under strains of about 1%, x along a and y in the plane of a and b, averaged over magnetic domains): C₁₁ = 228, C₁₂ = 97.8, C₁₃ = 74.9, C₂₂ = 181, C₂₃ = 69.3, C₃₃ = 265, C₄₄ = 65.0, C₅₅ = 49.1, C₆₆ = 48.2, C₁₅ = 13.8, C₂₅ = 11.7, C₃₅ = 24.9, C₄₆ = −7.3.", "A polycrystal, by Hill's mean: bulk modulus 125 GPa, shear modulus 58.9 GPa, Young's modulus 153 GPa, Poisson's ratio 0.30."]}, "run_times": {"this_calculation": ["Our DFT code, r²SCAN+rVV10 relaxation in a fixed cell for the elastic constants, 13 runs (40 atoms, 48 k-points, spin-polarised): from 4.2 min to 9.7 min (both of those: 7 steps) on 16 vCPUs, summing to 86 min."]}}